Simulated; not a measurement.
{"formula": "Y2ReB6", "space_group": "Pbam", "property": "plasma frequency and Fermi velocity", "method": {"name": "r²SCAN", "program": "The DFT code and BoltzTraP2 26.3.1", "known_error": "In our tests on 28 metals, its plasma frequencies missed the measured ones by 13% in the median and were mostly too high, most of all in the magnets Fe and FeSn, at 1.7 and 2.6 times the measured."}, "notes": ["BoltzTraP2 interpolated the bands from 650 irreducible k-points. The sums over the Fermi surface are at 300 K, without spin–orbit coupling. The plasma frequency is Drude's, unscreened. All electrons are taken to have one mean free path λ, which isn't calculated. Correlations that make electrons heavier are left out."], "values": {"plasma_frequency_eV": 2.33, "rms_fermi_velocity_1e5_m_per_s": 3.54, "resistivity_times_mean_free_path_1e-16_ohm_m2": 34.6, "lowest_plasma_frequency_eV": 1.25, "highest_plasma_frequency_eV": 3.39, "resistivity_times_mean_free_path_along_best_axis_1e-16_ohm_m2": 16.5, "resistivity_times_mean_free_path_along_worst_axis_1e-16_ohm_m2": 119}, "structure": {"cell": {"a": 9.178, "b": 11.556, "c": 3.68}, "sites": [["Y", "4g", 0.0575, 0.1305, 0], ["Y", "4g", 0.1763, 0.4141, 0], ["Re", "4g", 0.1382, 0.6792, 0], ["B", "4h", 0.0174, 0.2883, 0.5], ["B", "4h", 0.0533, 0.5675, 0.5], ["B", "4h", 0.1001, 0.9719, 0.5], ["B", "4h", 0.1306, 0.8139, 0.5], ["B", "4h", 0.2089, 0.2347, 0.5], ["B", "4h", 0.2516, 0.082, 0.5]], "relaxed_in": "r²SCAN", "starting_structure": "a measured one from the Crystallography Open Database"}, "ground_state": {"method": "r²SCAN", "program": "dft", "energy_above_hull_meV_per_atom": 0, "magnetic_order": "none"}, "notes_on_the_results": {"notes": ["The plasma frequency is 3.39 eV along c, 1.80 along a and 1.25 along b, with a root mean square of 2.33. On their own k-mesh, these sums have 0.18 states per eV and atom at the Fermi level.", "The resistivity times λ is 16.5 × 10⁻¹⁶ Ω m² along c, 56.4 along a and 119 along b, with a harmonic mean of 34.6."]}, "run_times": {"this_property": ["r²SCAN single point with band energies, 7 runs (36 atoms, 144 k-points): from 16 s (bands at 46 k-points) to 60 s (bands at 650 k-points) on 16 vCPUs (AMD EPYC), summing to 4.7 min.", "BoltzTraP2, band interpolation and Boltzmann transport, 4 runs (36 atoms, 8 bands): from 3 s (46 irreducible k-points) to 4 s (650 irreducible k-points) on 4 vCPUs (AMD EPYC), summing to 14 s.", "Together these used 76 vCPU-minutes."]}}